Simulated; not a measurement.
{"formula": "BaCu3Ge2", "space_group": "C2/m", "property": "Bader charges", "method": {"name": "r²SCAN, with Bader's analysis of the density", "program": "our DFT code", "known_error": "In our tests on over 100 crystals, our DFT code's and VASP's mean charges of an element differed by 0.01 e in the median, and by about 0.3 e at most, in perchlorates, where our DFT code's match a calculation with all the electrons."}, "notes": ["Sites are numbered by element in the order of the structure's list, and are given only where an element's atoms differ by 0.05 e or more.", "A Bader charge is not an oxidation state: in a salt it's usually smaller, and in an alloy it also counts how the atoms share the space.", "Our own script averages the atoms' charges, and gives any maximum of the density on a bond between two like atoms of a non-metal or metalloid to those atoms.", "Electrons between the atoms, as in an electride, count as an atom's unless the density has a maximum there."], "values": {"mean_charges_e": {"Ba": 1.22, "Cu": -0.08, "Ge": -0.49}, "charges_of_unlike_sites_e": {"Cu1": -0.1, "Cu2": -0.1, "Cu3": -0.05}, "mean_basin_volumes_Å3": {"Ba": 27.0, "Cu": 14.4, "Ge": 22.0}}, "structure": {"cell": {"a": 16.015, "b": 4.147, "c": 7.471, "beta": 112.96}, "sites": [["Ba", "4i", 0.1521, 0, 0.0718], ["Cu", "4i", 0.0257, 0, 0.3679], ["Cu", "4i", 0.3085, 0, 0.5404], ["Cu", "4i", 0.4171, 0, 0.3746], ["Ge", "4i", 0.1778, 0, 0.636], ["Ge", "4i", 0.4728, 0, 0.7867]], "relaxed_in": "r²SCAN", "starting_structure": "a calculated one from the Alexandria database"}, "ground_state": {"method": "r²SCAN", "program": "our DFT code", "energy_above_hull_meV_per_atom": 54, "magnetic_order": "none"}, "run_times": {"this_property": ["Our DFT code, r²SCAN single point with Bader charges (12 atoms, 432 k-points): 35 s on 16 vCPUs (Intel Xeon)."]}}